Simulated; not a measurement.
{"formula": "Pr2MgPtO6", "space_group": "P2_1/c", "property": "Bader charges", "method": {"name": "r²SCAN, with Bader's analysis of the density", "program": "our DFT code", "known_error": "In our tests on ten compounds of lanthanides with 4f in the core, our DFT code's charge on the lanthanide was 0.03 to 0.08 e higher than VASP's, and no other element's differed by more."}, "notes": ["A Bader charge is not an oxidation state: in a salt it's usually smaller, and in an alloy it also counts how the atoms share the space.", "Our own script averages the atoms' charges, and gives any maximum of the density on a bond between two like atoms of a non-metal or metalloid to those atoms.", "The values leave out spin–orbit coupling.", "The remaining notes are on the crystal's structure and ground state.", "Pr is calculated as trivalent, with its 4f electrons held in the core, so their moment and levels are left out. Its PAW file is pslibrary's, regenerated with an added f projector that was set by agreement with VASP.", "Pr's filled 4f level can really lie above the anions' bands, and narrow the gap greatly.", "The gap in r²SCAN is usually too narrow, unless a real 4f level lies inside it.", "With spin–orbit coupling a gap in r²SCAN is usually too narrow, so it needn't be nearer the real one than the gap without.", "The ground state's values with spin–orbit coupling are our DFT code's without it, plus the changes that VASP finds in r²SCAN, since our DFT code can't add it with our PAW files that hold 4f electrons in the core."], "caution": "The crystal's structure or ground state is in some doubt; see the notes after the results.", "structure": {"cell": {"a": 5.52, "b": 5.681, "c": 9.609, "beta": 124.99}, "sites": [["Pr", "4e", 0.2629, 0.0539, 0.7497], ["Mg", "2a", 0, 0, 0], ["Pt", "2d", 0.5, 0, 0.5], ["O", "4e", 0.1636, 0.0231, 0.2518], ["O", "4e", 0.2543, 0.7051, 0.0468], ["O", "4e", 0.3453, 0.2094, 0.0473]], "relaxed_in": "r²SCAN", "starting_structure": "a calculated one from the Materials Project"}, "values": {"mean_charges_e": {"Pr": 2.22, "Mg": 1.76, "Pt": 1.54, "O": -1.29}, "mean_basin_volumes_Å3": {"Pr": 16.5, "Mg": 4.4, "Pt": 12.0, "O": 12.3}}, "ground_state": {"method": "r²SCAN", "program": "our DFT code", "energy_above_hull_meV_per_atom": 0, "magnetic_order_without_4f_moments": "none"}, "notes_on_the_results": {"notes": ["The remaining notes are on the crystal's structure and ground state.", "The ground state's band edges weren't searched for again with spin–orbit coupling, so its gap with that may be too wide."]}, "run_times": {"this_property": ["Our DFT code, r²SCAN single point with Bader charges (20 atoms, 150 k-points): 11 s on 16 vCPUs (Intel Xeon)."]}}